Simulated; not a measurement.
{"material": "amorphous SiO₂/largely crystalline HfO₂ with an oxide layer of 50% Ba and 50% Y, at 3.6×10¹⁴ cations/cm²", "family": "thinner and thicker dipole layers between amorphous silica and largely crystalline hafnia", "design": {"dopant": "Y", "codopant": "Ba", "share": 50, "cations": 4}, "added_cations_1e14_per_cm2": {"Ba": 1.81, "Y": 1.81}, "method": "Learned potentials made this structure. NEP89 quenched the two films, and PET-MAD relaxed them, and then, with every mass set to 25 u, melted the middle of the stack at 5000 K, held it at 3200 K for 4.5 ps, cooled it to 1400 K in 9 ps and then to 100 K, and relaxed it. r²SCAN at 500 eV (PAW, Γ point, dipole correction) then relaxed it for up to 12 steps, towards 0.12 eV/Å. Atoms tagged 0 stayed where the potentials put them, and those tagged 2 moved as one body. The undoped stacks' and crystalline oxides' values were calculated beforehand in the DFT code, with the same PAW files. A threshold shift is the vacuum step of a blank, which is the same stack with a layer of HfO₂, less this stack's. The blank's layer has as many cations as this one. What HSE06 adds to the blank is taken from a blank with eight. No cell was tested for whether bonds still join the silica to the hafnia.", "check_against_measurements": "At this dose the method failed its check. With La, Al and Y, mean shifts from the blank were 0.165 V off, where predicting no shift gives 0.166, though the three came out in the measured order. From the stack with no layer, which wasn't the check's zero, they were 0.05 V off. The measured values were interpolated or scaled from other doses, and the other elements and quantities are unchecked at this one. No measured shift was compared for Ba. Measured with Y alone, in other stacks: −0.14 V for 0.1 nm of its oxide, and −0.22 V for 0.7 nm (Zheng et al., IEEE Transactions on Electron Devices, 2022).", "limits": "There is no silicon channel, gate metal or fixed charge, and the layer was put at the interface by hand. The potentials have no explicit long-range electrostatics. PET-MAD's energies favour large dipoles more than r²SCAN's do, so it probably exaggerates differences between layers. The slab's free faces can set its gap. The melt's height is fixed by an assumed volume for each oxide, which the added thickness mostly repeats.", "note": "This is one small glass. Its step scatters from glass to glass by 0.6 to 1.2 V, depending on the layer, so only the mean of many is a prediction. A state's shares are as the DFT code divides it among the atoms, and another division would give other shares.", "zero_of_the_shifts": "The blank only adds HfO₂ to HfO₂, which should shift nothing, yet its vacuum step lies 0.21 ± 0.05 V from that of the stack with no layer, for an unknown cause. So the zero of these shifts is unsure by about that much, and those from the blank were mostly more negative than the measured ones.", "threshold_shift_of_all_cells_V": {"mean": -0.535, "standard_error": 0.074, "cells": 128, "mean_from_the_stack_with_no_layer": -0.322}, "r2SCAN": {"vacuum_step_hafnia_less_silica_eV": -1.084, "slab_gap_eV": 4.428, "highest_filled_state_shares": {"Si": 0.03, "O": 0.94, "Hf": 0.02, "Y": 0.0, "Ba": 0.0}, "lowest_empty_state_shares": {"Si": 0.0, "O": 0.38, "Hf": 0.61, "Y": 0.0, "Ba": 0.0}, "threshold_shift_V": -0.078, "largest_force_left_eV_per_angstrom": 0.08, "dopants": {"Ba": {"effective_coordination_number": 5.58, "oxygen_bond_angstrom": 2.725, "share_of_its_oxygens_on_Si": 0.64, "share_of_its_oxygens_on_Hf": 0.57}, "Y": {"effective_coordination_number": 4.47, "oxygen_bond_angstrom": 2.211, "share_of_its_oxygens_on_Si": 0.78, "share_of_its_oxygens_on_Hf": 0.22}}, "Si_O_Si_bridges": 40, "oxygens_on_one_Si": 16, "O_O_bonds": 0}, "structure_from_the_learned_potentials": {"cell_angstrom": [10.5, 10.5, 28.0], "elements": "Si Si O O Si O O Si O Si Si Si O O O O Si Si O O O O Si O O O O O Si O Si O O O O O Si O Si O Si O O O O O O O O O Si O Si Si Si Si O Si O O O O O Si Si O O O O O O Si O Hf O Hf O O O O O O O O O Hf O Hf Hf O O O O O O Hf Hf O Hf Hf O O O O O O Hf Hf O Hf Hf Hf O O Hf O Hf O O Hf O Hf O O Hf Hf O Hf O O O O O O Hf O O O O Hf O Hf O O Y Y O O O Ba O O Ba", "tags": "011000010001101000101101010110100101011010111000000101110001111011010101222121111121211212211212111121122221112122212222222212112221112211221111111111111", "positions_angstrom": [[4.136, 7.156, 6.254], [6.928, 0.962, 13.399], [7.989, 2.96, 11.153], [8.192, 3.64, 8.572], [0.783, 10.255, 5.906], [3.46, 0.611, 8.938], [5.888, 6.121, 8.472], [4.1, 6.492, 11.606], [10.328, 5.417, 7.85], [1.398, 2.364, 6.399], [1.23, 7.497, 5.825], [8.392, 9.094, 12.65], [9.918, 9.616, 12.608], [1.045, 3.868, 5.975], [2.942, 2.662, 10.332], [9.166, 0.664, 8.771], [3.33, 0.616, 7.33], [4.938, 7.411, 8.869], [4.872, 6.674, 12.963], [4.761, 0.127, 6.791], [9.594, 5.506, 17.117], [7.431, 10.353, 12.3], [5.347, 4.935, 7.45], [2.75, 0.192, 11.642], [4.253, 4.158, 8.359], [5.943, 7.268, 15.541], [7.31, 9.97, 7.006], [1.294, 6.237, 9.766], [9.182, 6.955, 10.838], [4.71, 5.647, 6.134], [8.771, 3.832, 10.046], [0.608, 2.029, 7.78], [0.932, 1.259, 5.27], [1.003, 0.832, 10.061], [3.703, 7.352, 7.812], [3.817, 5.056, 10.889], [5.804, 9.42, 7.075], [5.538, 3.13, 10.344], [6.57, 3.632, 16.799], [8.168, 1.87, 6.625], [10.432, 1.607, 9.154], [9.794, 10.191, 6.502], [6.149, 0.183, 14.572], [5.999, 2.042, 12.654], [2.522, 7.026, 11.992], [0.265, 6.257, 5.381], [1.03, 7.616, 7.454], [5.348, 8.243, 6.007], [2.071, 10.156, 6.924], [5.714, 8.797, 8.578], [7.937, 3.423, 6.998], [10.169, 2.978, 10.01], [8.584, 0.428, 7.249], [2.642, 1.04, 10.285], [4.109, 3.754, 9.952], [1.277, 6.052, 11.401], [6.418, 3.913, 6.822], [10.377, 4.962, 6.288], [2.784, 7.264, 5.397], [4.559, 7.478, 10.415], [1.178, 4.673, 12.115], [8.904, 5.366, 10.569], [0.754, 6.417, 15.576], [0.256, 6.779, 8.619], [6.452, 3.256, 11.687], [8.075, 7.842, 11.573], [2.973, 2.084, 6.701], [9.551, 7.558, 9.356], [0.846, 8.879, 5.054], [5.357, 2.598, 17.173], [8.918, 4.305, 6.043], [10.031, 5.33, 15.456], [3.482, 0.226, 22.882], [10.102, 7.223, 21.418], [5.968, 1.974, 21.118], [8.468, 5.673, 18.895], [5.965, 5.473, 21.125], [4.45, 7.186, 19.213], [7.43, 0.158, 18.801], [7.248, 7.208, 19.253], [7.945, 2.72, 17.095], [8.345, 10.497, 16.249], [0.716, 8.972, 21.126], [10.328, 1.849, 17.542], [0.714, 5.474, 21.131], [0.6, 7.214, 17.468], [9.018, 5.506, 14.29], [2.189, 1.974, 22.51], [8.576, 9.04, 18.713], [8.73, 3.722, 22.887], [8.691, 1.979, 20.922], [7.883, 8.414, 14.047], [9.898, 0.12, 19.358], [3.444, 1.981, 20.926], [2.007, 9.144, 14.692], [10.101, 3.724, 21.415], [9.186, 1.617, 15.713], [2.839, 0.356, 17.52], [0.534, 3.722, 17.676], [8.7, 1.64, 18.855], [5.966, 8.973, 21.123], [0.482, 0.947, 15.099], [9.669, 3.794, 19.232], [3.442, 8.972, 20.929], [3.48, 3.723, 22.884], [8.688, 5.473, 20.93], [2.188, 5.472, 22.515], [3.789, 9.148, 18.585], [2.433, 3.273, 18.052], [1.375, 10.123, 16.29], [2.187, 8.972, 22.513], [6.9, 9.16, 15.65], [8.73, 0.226, 22.877], [8.729, 7.224, 22.888], [7.436, 8.972, 22.511], [9.89, 7.226, 19.189], [10.104, 0.224, 21.41], [6.289, 3.722, 22.936], [3.439, 5.473, 20.928], [7.438, 1.974, 22.507], [3.479, 7.223, 22.883], [4.854, 0.224, 21.412], [6.291, 0.226, 22.936], [1.039, 3.722, 22.942], [3.995, 1.997, 18.45], [7.436, 5.472, 22.513], [7.854, 8.001, 17.085], [3.423, 5.256, 18.777], [1.041, 0.225, 22.936], [1.039, 7.226, 22.946], [6.288, 7.224, 22.939], [10.394, 9.084, 17.229], [4.662, 0.302, 19.333], [1.482, 5.577, 18.346], [4.851, 3.723, 21.411], [8.69, 8.97, 20.928], [4.619, 3.748, 19.362], [2.345, 8.199, 17.448], [0.716, 1.975, 21.123], [4.851, 7.221, 21.412], [6.509, 4.304, 15.374], [5.94, 6.956, 17.584], [5.26, 8.919, 17.315], [0.085, 3.774, 15.627], [6.89, 5.948, 13.958], [1.479, 9.149, 12.601], [0.027, 7.082, 11.784], [4.329, 5.727, 17.13], [6.85, 4.926, 17.894], [3.356, 6.858, 15.01], [6.461, 4.691, 12.305], [8.284, 1.758, 13.938], [0.202, 2.523, 12.684]]}, "structure_after_r2SCAN": {"cell_angstrom": [10.5, 10.5, 28.0], "elements": "Si Si O O Si O O Si O Si Si Si O O O O Si Si O O O O Si O O O O O Si O Si O O O O O Si O Si O Si O O O O O O O O O Si O Si Si Si Si O Si O O O O O Si Si O O O O O O Si O Hf O Hf O O O O O O O O O Hf O Hf Hf O O O O O O Hf Hf O Hf Hf O O O O O O Hf Hf O Hf Hf Hf O O Hf O Hf O O Hf O Hf O O Hf Hf O Hf O O O O O O Hf O O O O Hf O Hf O O Y Y O O O Ba O O Ba", "tags": "011000010001101000101101010110100101011010111000000101110001111011010101222121111121211212211212111121122221112122212222222212112221112211221111111111111", "positions_angstrom": [[4.136, 7.156, 6.254], [6.89, 0.912, 13.38], [7.97, 2.922, 11.138], [8.192, 3.64, 8.572], [0.783, 10.255, 5.906], [3.46, 0.611, 8.938], [5.888, 6.121, 8.472], [4.082, 6.478, 11.595], [10.328, 5.417, 7.85], [1.398, 2.364, 6.399], [1.23, 7.497, 5.825], [8.358, 9.046, 12.651], [9.888, 9.557, 12.625], [1.045, 3.868, 5.975], [2.919, 2.659, 10.314], [9.166, 0.664, 8.771], [3.33, 0.616, 7.33], [4.938, 7.411, 8.869], [4.85, 6.627, 12.958], [4.761, 0.127, 6.791], [9.53, 5.444, 17.079], [7.406, 10.307, 12.286], [5.347, 4.935, 7.45], [2.739, 0.204, 11.652], [4.253, 4.158, 8.359], [5.882, 7.204, 15.534], [7.31, 9.97, 7.006], [1.298, 6.24, 9.761], [9.167, 6.929, 10.833], [4.71, 5.647, 6.134], [8.763, 3.806, 10.051], [0.608, 2.029, 7.78], [0.932, 1.259, 5.27], [1.003, 0.806, 10.043], [3.703, 7.352, 7.812], [3.802, 5.042, 10.878], [5.804, 9.42, 7.075], [5.517, 3.1, 10.326], [6.502, 3.572, 16.78], [8.168, 1.87, 6.625], [10.435, 1.599, 9.153], [9.794, 10.191, 6.502], [6.104, 0.13, 14.547], [5.968, 1.994, 12.625], [2.507, 7.014, 11.981], [0.265, 6.257, 5.381], [1.03, 7.616, 7.454], [5.348, 8.243, 6.007], [2.071, 10.156, 6.924], [5.714, 8.797, 8.578], [7.937, 3.423, 6.998], [10.165, 2.96, 10.024], [8.584, 0.428, 7.249], [2.636, 1.033, 10.285], [4.096, 3.741, 9.943], [1.267, 6.041, 11.393], [6.418, 3.913, 6.822], [10.377, 4.962, 6.288], [2.784, 7.264, 5.397], [4.551, 7.469, 10.413], [1.168, 4.66, 12.102], [8.89, 5.341, 10.565], [0.672, 6.41, 15.532], [0.256, 6.779, 8.619], [6.431, 3.21, 11.669], [8.053, 7.806, 11.564], [2.973, 2.084, 6.701], [9.542, 7.542, 9.357], [0.846, 8.879, 5.054], [5.278, 2.551, 17.153], [8.918, 4.305, 6.043], [9.987, 5.282, 15.43], [3.408, 0.168, 22.864], [10.028, 7.166, 21.4], [5.894, 1.916, 21.1], [8.411, 5.618, 18.874], [5.891, 5.415, 21.107], [4.38, 7.129, 19.193], [7.37, 0.103, 18.798], [7.183, 7.138, 19.238], [7.87, 2.65, 17.068], [8.27, 10.426, 16.259], [0.642, 8.914, 21.108], [10.25, 1.808, 17.515], [0.64, 5.416, 21.113], [0.533, 7.168, 17.434], [8.966, 5.425, 14.263], [2.115, 1.917, 22.492], [8.516, 8.989, 18.692], [8.656, 3.665, 22.868], [8.617, 1.921, 20.904], [7.834, 8.368, 14.042], [9.84, 0.072, 19.33], [3.37, 1.923, 20.908], [1.994, 9.093, 14.674], [10.027, 3.666, 21.397], [9.113, 1.523, 15.708], [2.783, 0.3, 17.508], [0.475, 3.665, 17.652], [8.635, 1.588, 18.844], [5.892, 8.915, 21.105], [0.416, 0.873, 15.093], [9.607, 3.747, 19.213], [3.368, 8.914, 20.911], [3.406, 3.665, 22.866], [8.614, 5.415, 20.912], [2.114, 5.414, 22.497], [3.724, 9.103, 18.561], [2.355, 3.211, 18.074], [1.334, 10.054, 16.271], [2.113, 8.914, 22.495], [6.826, 9.096, 15.639], [8.656, 0.168, 22.858], [8.655, 7.166, 22.87], [7.362, 8.914, 22.493], [9.829, 7.169, 19.162], [10.03, 0.166, 21.391], [6.215, 3.664, 22.918], [3.365, 5.415, 20.91], [7.364, 1.917, 22.488], [3.405, 7.165, 22.865], [4.78, 0.166, 21.394], [6.217, 0.168, 22.918], [0.965, 3.664, 22.924], [3.925, 1.942, 18.44], [7.362, 5.414, 22.495], [7.788, 7.939, 17.074], [3.349, 5.193, 18.766], [0.967, 0.167, 22.918], [0.965, 7.168, 22.928], [6.214, 7.166, 22.92], [10.332, 9.034, 17.198], [4.592, 0.249, 19.317], [1.425, 5.53, 18.292], [4.777, 3.665, 21.393], [8.616, 8.912, 20.91], [4.556, 3.69, 19.347], [2.273, 8.161, 17.42], [0.642, 1.918, 21.105], [4.777, 7.164, 21.394], [6.432, 4.237, 15.35], [5.87, 6.894, 17.581], [5.196, 8.865, 17.3], [0.096, 3.748, 15.596], [6.84, 5.885, 13.962], [1.464, 9.144, 12.599], [0.011, 7.055, 11.775], [4.267, 5.652, 17.124], [6.796, 4.857, 17.872], [3.304, 6.762, 14.991], [6.437, 4.644, 12.289], [8.238, 1.714, 13.926], [0.193, 2.509, 12.73]]}, "run_times": ["melt and quench of 2 cells with the learned potential PET-MAD, 64 runs (153 atoms): 1,870 to 5,090 s each on 4 vCPUs (AMD EPYC, Intel Xeon).", "r²SCAN relaxation, 128 runs (153 atoms): 103 to 1,250 s each on 16 vCPUs (AMD EPYC, Intel Xeon).", "HSE06 single point, 4 runs (153 atoms): 381 to 768 s each on 16 vCPUs (AMD EPYC, Intel Xeon)."]}